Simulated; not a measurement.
{"formula": "PaVO5", "space_group": "C2/c", "property": "relaxed structure and formation energy", "method": {"name": "r²SCAN", "program": "dft", "known_error": "On compounds of Pa to Cm in our tests, with or without rVV10, it missed over 50 measured formation enthalpies by 0.07 to 0.08 eV per atom and 147 volumes by 2.2% on average."}, "notes": ["A learned potential took the relaxation's first steps, and DFT finished it. No distortion of lower symmetry was looked for, except any that an order of spins or orbitals brings, so the crystal may be unstable against one.", "The values with spin–orbit coupling rest on a further run, with no atom moved. All the others leave it out. With Pa to Cm we haven't tested the coupling's effect on the formation energy against measurement, and it can differ much between functionals and between programs.", "The hull is built from a list of measured and predicted phases of these elements, in the same method. Most of those were relaxed by a learned potential and then loosely by DFT, which in a few left the potential's cell as it was.", "In our tests the cohesive energies of 22 transition metals missed by 0.4 eV per atom on average, and a compound carries its elements' errors in proportion.", "In our tests the cohesive energies of Th to Cm missed by up to 1 eV per atom.", "A label such as O1 counts that element's sites, in the structure's order.", "The formation energy is relative to tetragonal Pa, bcc V and O₂ molecules.", "Our list of phases has no other structure of this formula, so none was compared.", "Few compounds of Pa have been made, so a missing competing phase is likelier than usual.", "Protactinium has no stable isotope, so this crystal is radioactive.", "Where empty 5f levels set the gap, that in r²SCAN can be far narrower than a hybrid functional's, and we haven't tested it against measurement.", "With spin–orbit coupling a gap in r²SCAN is usually too narrow, so it needn't be nearer the real one than the gap without."], "structure": {"cell": {"a": 8.331, "b": 8.131, "c": 8.102, "beta": 119.58}, "sites": [["Pa", "4a", 0, 0, 0], ["V", "4e", 0, 0.3841, 0.25], ["O", "4e", 0, 0.9343, 0.25], ["O", "8f", -0.0077, 0.2612, 0.0749], ["O", "8f", 0.1951, 0.5015, 0.343]], "relaxed_in": "r²SCAN", "before_relaxation": {"source": "a calculated one from the Alexandria database", "space_group": "C2/c", "cell": {"a": 8.216, "b": 8.751, "c": 8.158, "beta": 117.89}, "sites": [["Pa", "4a", 0, 0, 0], ["V", "4e", 0, 0.3604, 0.25], ["O", "4e", 0, 0.9393, 0.25], ["O", "8f", 0.0198, 0.2435, 0.0873], ["O", "8f", 0.197, 0.4727, 0.3608]]}}, "values": {"formation_energy_eV_per_atom": -3.177, "energy_above_hull_meV_per_atom": 0, "cohesive_energy_eV_per_atom": 6.78, "band_gap_eV": 3.2, "gap_is_direct": false, "least_direct_gap_eV": 3.22, "density_g_per_cm3": 5.04, "volume_Å3_per_atom": 17.05, "magnetic_order": "none", "formation_energy_with_spin_orbit_eV_per_atom": -3.193, "band_gap_with_spin_orbit_eV": 3.05, "least_direct_gap_with_spin_orbit_eV": 3.05, "dimensions_of_bonding": 3, "is_polar": false, "nearest_neighbours_Å": {"V–O": 1.71, "Pa–O": 2.09}, "neighbours": {"Pa": "6 O (2 at 2.09, 2 at 2.21 and 2 at 2.22 Å) [PaO₆ octahedron]", "V": "4 O at 1.71 Å [VO₄ tetrahedron]", "O1": "2 Pa at 2.09 Å (150° apart)", "O2": "1 V at 1.71 Å and 1 Pa at 2.22 Å", "O3": "1 V at 1.71 Å and 1 Pa at 2.21 Å"}, "shortest_distances_of_other_pairs_Å": {"Pa–V": 3.72}, "lowest_mixture_of_other_formulas": [{"formula": "Pa2O5", "space_group": "R-3m", "share_of_atoms": 0.5, "formation_energy_eV_per_atom": -3.848, "structure_is_from": "our own calculations"}, {"formula": "V2O5", "space_group": "P4/n", "share_of_atoms": 0.5, "formation_energy_eV_per_atom": -2.478, "structure_is_from": "our own calculations"}], "energy_above_that_mixture_meV_per_atom": -14}, "notes_on_the_results": {"notes": ["Through its 6 O, Pa shares corners with 2 Pa (Pa–O–Pa 150°) and 4 V. Through its 4 O, V shares corners with 4 Pa.", "The V₂O₅ in the mixture lies 12 meV per atom below a measured form, which is in space group Pmmn (COD 2020756).", "No moments survive from a start with parallel spins.", "The band gap is indirect, from the zone-boundary point k = (0, 1, 0) to a point near k = (0, 0.49, 0). The least direct gap lies at the zone-boundary point k = (0, 1, 0). Here k is in the reciprocal axes of the conventional cell."]}, "run_times": {"relaxation_and_ground_state": ["The learned potential PET-OMat, first guess at the structure, which DFT may not use (14 atoms): 11 s on 4 vCPUs (AMD EPYC).", "r²SCAN single point, 3 runs (14 atoms): from 23 s (32 k-points) to 75 s (175 k-points) on 4 vCPUs (Intel Xeon), summing to 2.2 min.", "r²SCAN relaxation, 2 runs (14 atoms, 36 k-points): 19 s (2 steps) and 68 s (11 steps) on 4 vCPUs.", "r²SCAN single point with band energies, 2 runs (14 atoms, 36 k-points): 20 s (bands at 89 k-points) and 20 s (bands at 28 k-points) on 4 vCPUs (Intel Xeon).", "r²SCAN+SOC single point with band energies, 2 runs (14 atoms, 32 k-points): 2.1 min (bands at 11 k-points) and 16 min (with a search for the band edges over many further k-points) on 4 vCPUs (Intel Xeon).", "Together these used 91 vCPU-minutes."]}}